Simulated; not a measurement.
{"formula": "Cs2MnSn3O8", "space_group": "R3m", "property": "relaxed structure and formation energy", "method": {"name": "r²SCAN+U (U = 1.7 eV on Mn)", "program": "dft", "known_error": "On oxides and halides with a U in our tests, it missed measured formation enthalpies by 0.03 eV per atom and volumes by 1% on average. Its competing phases and elements may have used any of our builds. Put on one zero, their energies agreed within 0.13 meV per atom in nine of ten, but about one magnetic run in fifty ended in another state."}, "notes": ["A learned potential took the relaxation's first steps, and DFT finished it. No distortion of lower symmetry was looked for, except any that an order of spins or orbitals brings, so the crystal may be unstable against one.", "The values with spin–orbit coupling rest on a further run, with no atom moved and the spins started along c. All the others leave it out.", "The hull is built from a list of measured and predicted phases of these elements, in the same method. Most of those were relaxed by a learned potential and then loosely by DFT, which in a few left the potential's cell as it was.", "The energies of the metals with a U, and of O₂, F₂ and Cl₂, each have a shift that is fitted to measured formation enthalpies.", "A label such as Cs1 counts that element's sites, in the structure's order.", "The formation energy is relative to bcc Cs, Mn's fitted energy, grey Sn and O₂'s fitted energy.", "Our list of phases has no other structure of this formula, so none was compared.", "Its gap is called direct or indirect in the zone of the magnetic cell, which is twice as large as the crystal's primitive cell and folds its bands.", "In our tests on oxides of divalent Mn or Ni, the gap in r²SCAN with a U was mostly too narrow, by up to 1.8 eV.", "r²SCAN+U can choose the wrong magnetic order, or give one to a crystal that really has none."], "values": {"formation_energy_eV_per_atom": -1.924, "energy_above_hull_meV_per_atom": 0, "band_gap_eV": 1.25, "gap_is_direct": true, "least_direct_gap_eV": 1.25, "density_g_per_cm3": 5.23, "volume_Å3_per_atom": 18.25, "magnetic_order": "antiferromagnetic", "kind_of_order_is_decided_in_this_method": true, "net_moment_μB_per_formula_unit": 0.0, "formation_energy_with_spin_orbit_eV_per_atom": -1.919, "band_gap_with_spin_orbit_eV": 1.25, "dimensions_of_bonding": 3, "is_polar": true, "nearest_neighbours_Å": {"Sn–O": 2.07, "Mn–O": 2.13, "Cs–O": 2.91}, "neighbours": {"Cs1": "6 O (3 at 3.03 and 3 at 3.17 Å)", "Cs2": "4 O (1 at 2.91 and 3 at 2.93 Å) [CsO₄, with angles of 69 and 139°]", "Mn": "6 O (3 at 2.13 and 3 at 2.32 Å) [MnO₆ octahedron, angles 80 to 107°]", "Sn": "6 O at 2.07 to 2.15 Å [SnO₆ octahedron, angles 81 to 99°]", "O1": "3 Sn at 2.15 Å and 1 Cs at 2.91 Å", "O2": "3 Sn at 2.14 Å", "O3": "2 Sn at 2.07 Å (101° apart), 1 Mn at 2.32 Å and 2 Cs at 2.93 and 3.17 Å", "O4": "2 Sn at 2.08 Å, 1 Mn at 2.13 Å and 1 Cs at 3.03 Å"}, "shortest_distances_of_other_pairs_Å": {"Sn–Sn": 3.19, "Mn–Sn": 3.21, "Cs–Mn": 3.5, "Cs–Cs": 3.72}, "lowest_mixture_of_other_formulas": [{"formula": "Cs2Sn3O7", "space_group": "P-1", "share_of_atoms": 0.643, "formation_energy_eV_per_atom": -1.905, "structure_is_from": "our own calculations"}, {"formula": "Mn2SnO4", "space_group": "Imma", "share_of_atoms": 0.25, "formation_energy_eV_per_atom": -1.989, "structure_is_from": "the Materials Project"}, {"formula": "Cs2SnO3", "space_group": "Cmcm", "share_of_atoms": 0.107, "formation_energy_eV_per_atom": -1.826, "structure_is_from": "the Materials Project"}], "energy_above_that_mixture_meV_per_atom": -6}, "structure": {"cell": {"a": 6.395, "c": 21.647}, "sites": [["Cs", "3a", 0, 0, 0], ["Cs", "3a", 0, 0, 0.353], ["Mn", "3a", 0, 0, 0.5148], ["Sn", "9b", 0.1662, 0.8338, 0.8348], ["O", "3a", 0, 0, 0.2184], ["O", "3a", 0, 0, 0.7841], ["O", "9b", 0.1597, 0.8403, 0.1217], ["O", "9b", 0.1783, 0.8217, 0.5512]], "relaxed_in": "r²SCAN+U (U = 1.7 eV on Mn)", "before_relaxation": {"source": "a guess, made by putting other elements into another crystal's structure, and relaxing or resizing it with learned potentials", "space_group": "R3m", "cell": {"a": 6.393, "c": 21.749}, "sites": [["Cs", "3a", 0, 0, 0], ["Cs", "3a", 0, 0, 0.3557], ["Mn", "3a", 0, 0, 0.5171], ["Sn", "9b", 0.1663, 0.8337, 0.8366], ["O", "3a", 0, 0, 0.2204], ["O", "3a", 0, 0, 0.7861], ["O", "9b", 0.1603, 0.8397, 0.1237], ["O", "9b", 0.1779, 0.8221, 0.5529]]}}, "notes_on_the_results": {"notes": ["Through its 6 O, Mn shares edges with 6 Sn. Through its 6 O, Sn shares edges with 2 Mn and 4 Sn. That count leaves out Cs.", "The relaxed crystal is itself among the listed phases, one built by analogy with a form of K₂MnSn₃O₈.", "Occupations of the d shells' natural orbitals, out of 1 for each spin, with U = 1.7 eV on Mn: Mn, majority 1.00 × 2, 0.99 × 3 and minority 0.09 × 2, 0.03, 0.02 × 2."]}, "run_times": {"relaxation_and_ground_state": ["The learned potential PET-OMat, first guess at the structure, which DFT may not use (14 atoms): 11 s on 4 vCPUs (AMD EPYC).", "r²SCAN+U single point, 6 runs (spin-polarised): from 8 s (14 atoms, 36 k-points, light settings) to 26 s (28 atoms, 16 k-points, light settings) on 4 vCPUs, summing to 88 s.", "r²SCAN+U single point, 4 runs (spin-polarised): from 7 s (28 atoms, 18 k-points, light settings) to 22 s (28 atoms, 100 k-points) on 16 vCPUs (AMD EPYC), summing to 53 s.", "r²SCAN+U relaxation (14 atoms, 50 k-points, spin-polarised, 5 steps): 9 s on 16 vCPUs (AMD EPYC).", "r²SCAN+U single point with band energies, 3 runs (28 atoms, spin-polarised): from 13 s (15 k-points, bands at 11 k-points) to 63 s (100 k-points, bands at 51 k-points) on 16 vCPUs, summing to 2.2 min.", "r²SCAN+U+SOC single point with band energies (28 atoms, 15 k-points, bands at 11 k-points): 57 s on 16 vCPUs (Intel Xeon).", "Together these used 74 vCPU-minutes."]}}